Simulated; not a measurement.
{"material": "amorphous SiO₂/largely crystalline HfO₂ with an oxide layer of 75% Al and 25% Ho", "family": "dipole layers between amorphous silica and largely crystalline hafnia", "design": {"dopant": "Al", "codopant": "Ho", "share": 25}, "added_cations_1e14_per_cm2": {"Al": 5.44, "Ho": 1.81}, "method": "Learned potentials made this structure. NEP89 quenched the two films, and PET-MAD relaxed them, and then, with every mass set to 25 u, melted the middle of the stack at 5000 K, held it at 3200 K for 4.5 ps, cooled it to 1400 K in 9 ps and then to 100 K, and relaxed it. r²SCAN in our DFT code at 500 eV (PAW, Γ point, dipole correction) then relaxed it for up to 12 steps, towards 0.12 eV/Å. Atoms tagged 0 stayed where the potentials put them, and those tagged 2 moved as one body. The undoped stacks' and crystalline oxides' values were calculated beforehand in our DFT code, with the same PAW files. A threshold shift is the vacuum step of a blank, which is the same stack with a layer of HfO₂, less this stack's. The learned potential is poor for open 4f shells, so it melted Y in place of Ho, and only the DFT relaxation tells the two apart. There Ho is trivalent, with its 4f electrons held in the core, so their levels are left out of the gap.", "check_against_measurements": "This method missed its check: for six elements, differences between mean shifts were 0.32 V off, where 0.25 was allowed and predicting no change gives 0.44. That supports a large change's direction, and not its size. The other quantities are unchecked. Measured with Al alone, in other stacks: +40 mV for each 10¹⁴/cm² (Suarez-Segovia et al., IEEE Electron Device Letters), and +0.12 V for 0.56 nm of its oxide (Zheng et al., IEEE Transactions on Electron Devices, 2022). No measured shift was compared for Ho.", "limits": "There is no silicon channel, gate metal or fixed charge, and the layer was put at the interface by hand. The potentials have no explicit long-range electrostatics. PET-MAD's energies favour large dipoles more than r²SCAN's do, so it probably exaggerates differences between layers. The slab's free faces can set its gap. The melt's height is fixed by an assumed volume for each oxide, which the added thickness mostly repeats.", "note": "This is one small glass. Its step scatters from glass to glass by 0.6 to 1.2 V, depending on the layer, so only the mean of many is a prediction. A state's shares are as our DFT code divides it among the atoms, and another division would give other shares.", "caution": "Some of these results are doubtful; see the notes after them.", "zero_of_the_shifts": "The blank only adds HfO₂ to HfO₂, which should shift nothing, yet its vacuum step lies 0.26 ± 0.05 V from that of the stack with no layer, for an unknown cause. So the zero of these shifts is unsure by about that much, and those from the blank were mostly more negative than the measured ones.", "threshold_shift_of_all_cells_V": {"mean": 0.084, "standard_error": 0.072, "cells": 127, "mean_from_the_stack_with_no_layer": 0.348}, "r2SCAN": {"vacuum_step_hafnia_less_silica_eV": 0.083, "slab_gap_eV": 4.194, "highest_filled_state_shares": {"Si": 0.0, "O": 0.95, "Hf": 0.04, "Al": 0.0, "Ho": 0.0}, "lowest_empty_state_shares": {"Si": 0.01, "O": 0.48, "Hf": 0.5, "Al": 0.01, "Ho": 0.01}, "threshold_shift_V": -0.479, "largest_force_left_eV_per_angstrom": 0.076, "dopants": {"Al": {"effective_coordination_number": 4.33, "oxygen_bond_angstrom": 1.829, "share_of_its_oxygens_on_Si": 0.35, "share_of_its_oxygens_on_Hf": 0.6}, "Ho": {"effective_coordination_number": 5.18, "oxygen_bond_angstrom": 2.265, "share_of_its_oxygens_on_Si": 0.45, "share_of_its_oxygens_on_Hf": 0.64}}, "Si_O_Si_bridges": 41, "oxygens_on_one_Si": 14, "O_O_bonds": 0}, "structure_from_the_learned_potentials": {"cell_angstrom": [10.5, 10.5, 30.0], "elements": "Si O O Si Si Si Si O O Si Si O Si O O O O O O Si O O Si O O O O Si O Si O Si O O O O O O Si O O O Si O Si O Si Si O Si O Si Si O O Si O O O O O O O Si O Si O O O O O O O O O O Hf O O O O O O Hf Hf O Hf Hf Hf Hf O Hf O O Hf Hf Hf O O O O O O Hf Hf O O O O O O O Hf O O Hf O O O O O Hf O Hf O O O O O O O Hf O Hf O Hf Hf O O O Hf O Hf Hf Al O O O O Ho O O Al O O O O O Ho Al Al Al Al O", "tags": "11100111110010101000110110011010100010101011100001110010100110110111010111121121121111111211121121112122112111212211122121112212122112112111221111111111111111111111", "positions_angstrom": [[7.381, 0.916, 12.888], [4.474, 4.65, 10.739], [3.28, 7.383, 10.927], [3.596, 3.694, 6.803], [5.059, 10.08, 8.623], [7.658, 4.954, 12.275], [0.476, 4.478, 15.801], [8.513, 4.213, 13.413], [3.141, 1.506, 15.85], [2.422, 6.604, 12.063], [6.963, 6.134, 8.391], [6.933, 4.547, 8.681], [9.465, 10.061, 11.289], [4.485, 0.013, 5.413], [6.119, 5.258, 12.772], [4.47, 0.942, 7.927], [8.193, 1.861, 13.942], [0.477, 1.61, 8.07], [4.698, 9.013, 7.476], [1.615, 8.083, 7.262], [3.601, 5.885, 13.012], [10.202, 5.736, 9.553], [4.222, 6.594, 6.756], [10.188, 3.625, 11.349], [7.617, 3.893, 11.02], [10.227, 4.294, 7.413], [6.672, 10.283, 8.79], [4.23, 8.666, 11.31], [4.307, 3.477, 13.149], [5.058, 1.201, 6.41], [8.045, 6.49, 11.884], [3.952, 9.093, 6.012], [10.014, 10.496, 9.862], [4.401, 7.62, 5.476], [2.312, 8.982, 6.053], [0.42, 6.954, 7.19], [1.616, 7.547, 13.146], [8.428, 6.353, 7.688], [4.368, 3.26, 9.85], [5.656, 6.439, 7.499], [0.207, 9.675, 12.202], [4.059, 3.789, 8.351], [4.518, 2.016, 12.394], [3.709, 2.198, 10.969], [7.201, 3.261, 9.58], [4.502, 2.638, 5.959], [7.608, 0.792, 7.891], [0.862, 3.185, 7.887], [8.03, 2.126, 8.762], [7.266, 7.695, 11.104], [8.632, 0.912, 11.793], [0.529, 4.615, 10.443], [9.959, 5.845, 7.929], [2.048, 3.235, 6.787], [8.306, 8.915, 11.101], [10.395, 0.1, 8.324], [6.846, 7.137, 9.656], [1.39, 3.783, 9.314], [3.802, 5.15, 6.155], [4.451, 9.64, 10.043], [3.362, 9.354, 12.467], [8.996, 0.065, 7.462], [4.741, 9.826, 15.548], [4.653, 4.829, 12.324], [0.916, 9.347, 8.063], [4.355, 0.866, 15.068], [5.79, 2.525, 9.747], [5.758, 8.097, 11.81], [6.688, 1.162, 6.575], [1.535, 5.472, 11.402], [2.917, 7.122, 7.671], [10.469, 8.243, 15.37], [3.791, 10.237, 20.522], [1.245, 3.971, 20.069], [7.398, 10.379, 18.752], [6.708, 0.268, 24.587], [6.839, 5.964, 16.693], [6.108, 1.731, 12.258], [8.638, 6.044, 22.947], [9.047, 5.4, 19.927], [3.633, 4.487, 17.432], [9.902, 4.004, 22.206], [4.895, 1.028, 18.363], [6.3, 0.098, 16.944], [7.72, 3.01, 15.581], [5.126, 6.993, 16.147], [9.648, 7.737, 18.96], [2.797, 0.411, 18.795], [0.2, 2.43, 21.025], [5.235, 5.844, 23.456], [9.1, 7.688, 20.885], [5.523, 2.438, 21.741], [2.33, 9.375, 17.412], [3.548, 9.436, 23.415], [5.741, 9.959, 19.842], [10.297, 5.903, 21.538], [7.574, 7.622, 22.241], [9.805, 9.154, 17.416], [6.274, 3.007, 19.827], [7.461, 9.322, 16.015], [6.62, 4.846, 24.431], [6.139, 4.378, 15.584], [0.34, 7.545, 22.711], [5.468, 9.887, 23.396], [2.077, 5.433, 18.67], [6.382, 8.238, 20.543], [7.382, 2.711, 22.497], [6.157, 6.041, 21.665], [0.356, 0.801, 16.86], [2.603, 7.04, 15.797], [1.96, 2.508, 22.332], [0.794, 6.828, 19.542], [2.712, 0.579, 22.159], [6.033, 7.915, 23.567], [3.865, 2.38, 20.574], [4.993, 6.689, 19.96], [3.708, 7.445, 21.252], [6.353, 0.3, 21.779], [4.594, 4.131, 22.433], [8.085, 4.272, 17.198], [3.481, 6.576, 23.959], [2.815, 4.076, 21.519], [6.333, 5.564, 18.695], [9.284, 0.612, 18.265], [8.516, 9.302, 22.858], [9.86, 0.836, 22.302], [0.479, 1.999, 13.449], [8.872, 2.432, 24.536], [0.71, 5.091, 17.283], [1.808, 5.67, 21.924], [4.428, 1.322, 22.983], [4.357, 3.089, 18.708], [7.719, 6.983, 15.123], [8.15, 0.96, 23.417], [9.896, 9.742, 19.752], [10.148, 9.374, 21.732], [8.274, 4.087, 23.632], [9.292, 2.311, 19.481], [1.443, 0.873, 20.327], [3.82, 4.869, 19.899], [2.431, 7.703, 22.714], [1.426, 9.634, 22.463], [1.208, 1.795, 15.227], [7.876, 4.099, 19.143], [1.122, 7.062, 14.837], [2.61, 2.25, 18.307], [0.21, 5.622, 14.726], [7.912, 1.519, 16.946], [5.077, 8.989, 18.13], [3.838, 5.017, 15.434], [3.459, 6.958, 18.493], [8.444, 7.047, 17.532], [3.721, 8.021, 17.064], [5.792, 1.59, 15.507], [1.898, 3.771, 15.341], [1.526, 10.176, 14.714], [9.944, 3.206, 15.688], [6.955, 9.992, 13.383], [6.145, 8.349, 14.427], [0.838, 9.577, 16.34], [8.804, 8.124, 16.096], [1.673, 9.447, 13.104], [9.596, 2.81, 12.805], [3.969, 1.001, 13.493]]}, "structure_after_r2SCAN": {"cell_angstrom": [10.5, 10.5, 30.0], "elements": "Si O O Si Si Si Si O O Si Si O Si O O O O O O Si O O Si O O O O Si O Si O Si O O O O O O Si O O O Si O Si O Si Si O Si O Si Si O O Si O O O O O O O Si O Si O O O O O O O O O O Hf O O O O O O Hf Hf O Hf Hf Hf Hf O Hf O O Hf Hf Hf O O O O O O Hf Hf O O O O O O O Hf O O Hf O O O O O Hf O Hf O O O O O O O Hf O Hf O Hf Hf O O O Hf O Hf Hf Al O O O O Ho O O Al O O O O O Ho Al Al Al Al O", "tags": "11100111110010101000110110011010100010101011100001110010100110110111010111121121121111111211121121112122112111212211122121112212122112112111221111111111111111111111", "positions_angstrom": [[7.331, 0.868, 12.843], [4.47, 4.644, 10.726], [3.25, 7.36, 10.885], [3.596, 3.694, 6.803], [5.059, 10.08, 8.623], [7.627, 4.936, 12.275], [0.354, 4.426, 15.728], [8.458, 4.183, 13.415], [3.086, 1.532, 15.741], [2.404, 6.589, 12.039], [6.963, 6.134, 8.391], [6.933, 4.547, 8.681], [9.447, 10.03, 11.272], [4.485, 0.013, 5.413], [6.092, 5.252, 12.762], [4.47, 0.942, 7.927], [8.143, 1.821, 13.889], [0.477, 1.61, 8.07], [4.698, 9.013, 7.476], [1.615, 8.083, 7.262], [3.586, 5.886, 12.988], [10.198, 5.726, 9.552], [4.222, 6.594, 6.756], [10.158, 3.62, 11.357], [7.594, 3.873, 11.022], [10.227, 4.294, 7.413], [6.672, 10.283, 8.79], [4.215, 8.628, 11.292], [4.27, 3.456, 13.108], [5.058, 1.201, 6.41], [8.032, 6.459, 11.868], [3.952, 9.093, 6.012], [10.01, 10.483, 9.854], [4.401, 7.62, 5.476], [2.312, 8.982, 6.053], [0.42, 6.954, 7.19], [1.567, 7.512, 13.11], [8.428, 6.353, 7.688], [4.364, 3.258, 9.84], [5.656, 6.439, 7.499], [0.192, 9.637, 12.173], [4.059, 3.789, 8.351], [4.482, 2.003, 12.343], [3.682, 2.188, 10.915], [7.193, 3.257, 9.577], [4.502, 2.638, 5.959], [7.608, 0.792, 7.891], [0.862, 3.185, 7.887], [8.03, 2.126, 8.762], [7.254, 7.669, 11.103], [8.578, 0.854, 11.749], [0.511, 4.596, 10.447], [9.959, 5.845, 7.929], [2.048, 3.235, 6.787], [8.307, 8.871, 11.073], [10.395, 0.1, 8.324], [6.835, 7.135, 9.646], [1.39, 3.783, 9.314], [3.802, 5.15, 6.155], [4.445, 9.627, 10.04], [3.351, 9.279, 12.472], [8.996, 0.065, 7.462], [4.653, 9.816, 15.463], [4.633, 4.817, 12.314], [0.916, 9.347, 8.063], [4.285, 0.85, 14.977], [5.783, 2.52, 9.721], [5.736, 8.051, 11.79], [6.688, 1.162, 6.575], [1.531, 5.437, 11.397], [2.917, 7.122, 7.671], [10.348, 8.202, 15.281], [3.65, 10.131, 20.453], [1.096, 3.853, 19.999], [7.264, 10.281, 18.685], [6.55, 0.154, 24.515], [6.711, 5.901, 16.615], [6.068, 1.709, 12.216], [8.48, 5.93, 22.874], [8.903, 5.282, 19.846], [3.493, 4.394, 17.374], [9.744, 3.89, 22.133], [4.764, 0.935, 18.296], [6.181, 0.042, 16.891], [7.577, 2.934, 15.532], [4.994, 6.938, 16.078], [9.512, 7.646, 18.894], [2.647, 0.314, 18.744], [0.041, 2.321, 20.969], [5.077, 5.73, 23.384], [8.935, 7.572, 20.809], [5.363, 2.333, 21.672], [2.205, 9.281, 17.344], [3.39, 9.321, 23.342], [5.6, 9.854, 19.772], [10.135, 5.79, 21.475], [7.416, 7.508, 22.168], [9.684, 9.07, 17.347], [6.124, 2.929, 19.755], [7.332, 9.254, 15.959], [6.462, 4.731, 24.358], [5.994, 4.317, 15.526], [0.182, 7.431, 22.638], [5.31, 9.772, 23.324], [1.927, 5.334, 18.624], [6.22, 8.131, 20.472], [7.224, 2.596, 22.425], [6.006, 5.914, 21.582], [0.243, 0.724, 16.809], [2.471, 6.948, 15.746], [1.802, 2.393, 22.259], [0.65, 6.742, 19.484], [2.554, 0.465, 22.087], [5.875, 7.801, 23.494], [3.707, 2.266, 20.503], [4.856, 6.57, 19.896], [3.554, 7.318, 21.181], [6.195, 0.186, 21.707], [4.436, 4.017, 22.361], [7.964, 4.206, 17.116], [3.323, 6.462, 23.886], [2.657, 3.964, 21.456], [6.204, 5.484, 18.608], [9.155, 0.52, 18.208], [8.358, 9.187, 22.786], [9.702, 0.722, 22.23], [0.426, 1.929, 13.41], [8.714, 2.317, 24.464], [0.576, 5.035, 17.214], [1.65, 5.556, 21.852], [4.27, 1.208, 22.911], [4.21, 2.987, 18.639], [7.583, 6.941, 15.042], [7.992, 0.846, 23.345], [9.737, 9.637, 19.692], [9.991, 9.258, 21.67], [8.116, 3.973, 23.559], [9.142, 2.215, 19.414], [1.286, 0.77, 20.248], [3.669, 4.754, 19.837], [2.273, 7.589, 22.642], [1.268, 9.52, 22.39], [1.123, 1.752, 15.198], [7.742, 3.991, 19.055], [0.999, 7.005, 14.772], [2.468, 2.144, 18.223], [0.07, 5.579, 14.662], [7.794, 1.448, 16.9], [4.935, 8.894, 18.059], [3.714, 4.972, 15.408], [3.314, 6.852, 18.435], [8.321, 6.97, 17.448], [3.581, 7.921, 17.029], [5.731, 1.551, 15.418], [1.787, 3.751, 15.26], [1.468, 10.124, 14.689], [9.846, 3.138, 15.628], [6.877, 9.952, 13.334], [6.024, 8.319, 14.389], [0.718, 9.515, 16.278], [8.682, 8.058, 16.024], [1.648, 9.404, 13.086], [9.553, 2.799, 12.823], [3.902, 0.97, 13.4]]}, "notes_on_the_results": {"known_limit": "Where our DFT code holds a lanthanide's 4f shell in the core, it uses pslibrary's PAW files with an added f projector. That projector was set by agreement with VASP, so a repeat in VASP isn't wholly independent. "}, "run_times": ["melt and quench of 2 cells with the learned potential PET-MAD, 64 runs (164 atoms): 3,241 to 6,886 s each on 4 vCPUs (AMD EPYC, Intel Xeon).", "r²SCAN relaxation in our DFT code, 128 runs (164 atoms): 120 to 968 s each on 16 vCPUs (AMD EPYC, Intel Xeon).", "HSE06 single point in our DFT code, 4 runs (164 atoms): 566 to 756 s each on 16 vCPUs (AMD EPYC, Intel Xeon)."]}